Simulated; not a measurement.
{"formula": "CeCuOSe", "space_group": "P4/nmm", "property": "effective masses", "method": {"name": "r²SCAN without spin–orbit coupling or phonons, as the bare bands' conductivity masses, averaged over each edge's carriers at 300 K", "program": "The DFT code and BoltzTraP2 26.3.1", "known_error": "We have no test on magnets or on bands as narrow as its holes', whose masses depend strongly on the functional, and whose real carriers often hop as small polarons."}, "notes": ["A carrier's mass is the harmonic mean over directions.", "The distance to the next band is the least at one k-point, among the states within 0.1 eV of the edge.", "The masses are averaged over magnetic domains.", "A density-of-states mass is that of one band with both spins which would hold as many carriers.", "The moments are held in their order, which a real crystal may have lost at 300 K. Another order, even of nearly the same energy, can halve or double a heavy mass.", "The remaining notes are on the crystal's structure and ground state.", "r²SCAN leaves the 4f electron of trivalent Ce at the Fermi level, which can make an insulator a metal. A partly filled 4f shell has several states in r²SCAN, and a calculation can end in one that is up to 0.1 eV per atom above the lowest. r²SCAN binds monovalent Cu in oxides too weakly against divalent Cu and the metal, by about 0.1 eV for each Cu atom in our test against measurement. So it makes Cu₂O unstable against CuO and Cu, though the real one is stable.", "Beside the open 4f shell of trivalent Ce, Eu or Yb, the gap in r²SCAN usually opens at the 4f levels, and was 4 to 8 times too narrow in our tests on five oxides.", "r²SCAN can choose the wrong magnetic order, or give one to a crystal that really has none."], "caution": "Some of these results are doubtful; see the notes after them.", "values": {"electron_mass_mₑ": 1.2, "electron_masses_by_direction_mₑ": {"in the ab plane": 0.81, "along c": 37}, "electron_density_of_states_mass_mₑ": 1.1, "effective_density_of_conduction_states_at_300_K_per_cm3": 2.8e+19, "conduction_bottom_at": "Z", "distance_to_the_next_conduction_band_of_its_spin_eV": 0.11, "distance_to_the_conduction_bottom_of_the_other_spin_eV": 0.45, "hole_mass_mₑ": 12, "hole_masses_by_direction_mₑ": {"in the ab plane": 10, "along c": 15}, "hole_density_of_states_mass_mₑ": 8.0, "effective_density_of_valence_states_at_300_K_per_cm3": 5.7e+20, "valence_top_at": "Γ", "distance_to_the_next_valence_band_of_its_spin_eV": 0.03, "distance_to_the_valence_top_of_the_other_spin_eV": 1.03}, "structure": {"origin_choice": 2, "cell": {"a": 4.016, "c": 8.779}, "sites": [["Ce", "2c", 0.25, 0.25, 0.3608], ["Cu", "2a", 0.75, 0.25, 0], ["O", "2b", 0.75, 0.25, 0.5], ["Se", "2c", 0.25, 0.25, 0.8298]], "relaxed_in": "r²SCAN", "starting_structure": "a calculated one from the Open Quantum Materials Database"}, "ground_state": {"method": "r²SCAN", "program": "dft", "energy_above_hull_meV_per_atom": 45, "magnetic_order": "ferromagnetic", "kind_of_order_is_decided_in_this_method": false}, "notes_on_the_results": {"notes": ["HSE06 puts the conduction bottom at Γ, so the electrons' masses may differ from these.", "The gap of these bands, 0.29 eV, is well under HSE06's, 2.54, so their edges may be other states than the real ones, or have other shapes.", "The conduction band may be cerium's 4f, which r²SCAN misplaces.", "The remaining notes are on the crystal's structure and ground state.", "The magnetic order is undecided, since an order that lay near or below parallel spins in rougher runs has no final run on this structure.", "A distortion to a lower symmetry shifts atoms by up to 0.02 Å, which is averaged out in the structure that is given."]}, "run_times": {"this_property": ["r²SCAN single point with band energies, 6 runs (8 atoms, 288 k-points, spin-polarised): from 2.3 min (bands at 173 k-points) to 4.9 min (bands at 105 k-points) on 16 vCPUs (Intel Xeon), summing to 21 min.", "BoltzTraP2, band interpolation and Boltzmann transport (8 atoms, 6 bands, 534 irreducible k-points): 7 s on 4 vCPUs (AMD EPYC).", "Together these used 5.6 vCPU-hours."]}}